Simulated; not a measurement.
{"formula": "Ba2ZrS4", "space_group": "I4/mmm", "property": "surface energy and band edges", "of": {"face": "(1 0 1)", "termination": "half a plane of S, with Ba at 0.67 Å beneath it as cut"}, "method": {"name": "r²SCAN+rVV10 on a slab", "program": "dft"}, "notes": ["The cut leaves half of one plane on each side, and a face that ends in a whole plane can have very different values.", "The cut breaks 19.5 Ba–S (3.34 to 3.52 Å) and 2.4 Zr–S (2.48 Å) bonds per nm², for the two new faces together.", "The slab is bare and stoichiometric. A learned potential (PET-OMat) chose its cut and starting positions, from which r²SCAN+rVV10 relaxed it, with its middle held."], "caution": "Some of these results are doubtful; see the notes after them.", "structure": {"cell": {"a": 4.959, "c": 15.761}, "sites": [["Ba", "4e", 0, 0, 0.3582], ["Zr", "2a", 0, 0, 0], ["S", "4c", 0, 0.5, 0], ["S", "4e", 0, 0, 0.1636]], "relaxed_in": "r²SCAN+rVV10", "starting_structure": "a calculated one from the Materials Project", "slab": {"atoms": 70, "thickness_A": 23.7, "surface_cell": {"a": 8.63, "b": 9.92, "gamma": 73.3}}}, "values": {"surface_energy_J_per_m2": null, "ionisation_energy_eV": null, "electron_affinity_eV": null}, "ground_state": {"method": "r²SCAN+rVV10", "program": "dft", "energy_above_hull_meV_per_atom": 0, "magnetic_order": "none"}, "notes_on_the_results": {"notes": ["More than 3.5 Å below the face, neighbouring atoms move 0.5 Å against each other as the slab relaxes, so it may no longer be a piece of this crystal. So its figures are unreliable, and none is given as a value.", "The remaining notes are on the crystal's structure and ground state.", "At its size, the gap in r²SCAN+rVV10 is typically 20 to 40% too narrow, by our tests, and can be under half the real one."], "on_the_method": {"known_error": "None applies, since it gives no value."}}, "run_times": {"this_property": ["The learned potential PET-OMat, first guess at the structure, which DFT may not use (7 atoms): 10 s on 4 vCPUs (AMD EPYC).", "The learned potential PET-OMat, screening and relaxations of candidate slabs, 3 runs (at most 128 atoms): from 38 s (1 face) to 3.7 min (14 faces) on 16 vCPUs (AMD EPYC), summing to 5.4 min.", "r²SCAN+rVV10 relaxation in a fixed cell, 6 runs (cell with vacuum): from 11 s (14 atoms, 25 k-points, 6 steps) to 68 s (70 atoms, 9 k-points, 7 steps) on 16 vCPUs (AMD EPYC), summing to 3.8 min.", "r²SCAN+rVV10 single point, 6 runs: from 11 s (7 atoms, 160 k-points) to 42 s (28 atoms, 9 k-points, cell with vacuum) on 4 vCPUs (AMD EPYC), summing to 2.0 min.", "r²SCAN+rVV10 single point, 5 runs: from 11 s (14 atoms, 96 k-points) to 51 s (70 atoms, 12 k-points, cell with vacuum) on 16 vCPUs (AMD EPYC), summing to 2.6 min.", "r²SCAN+rVV10 single point with band energies, 3 runs (cell with vacuum): from 16 s (21 atoms, 36 k-points, bands at 17 k-points) to 90 s (70 atoms, 12 k-points, bands at 17 k-points) on 16 vCPUs (AMD EPYC), summing to 2.7 min.", "r²SCAN+rVV10 single point with band energies, 2 runs (7 atoms, bands at 1 k-point): 7 s (72 k-points) and 8 s (147 k-points) on 4 vCPUs (AMD EPYC).", "HSE06 single point with band energies (7 atoms, 72 k-points, bands at 1 k-point): 16 s on 16 vCPUs (AMD EPYC).", "HSE06 single point, 2 runs (cell with vacuum): 2.4 min (14 atoms, 16 k-points) and 14 min (28 atoms, 9 k-points) on 16 vCPUs (AMD EPYC).", "Together these used 8.5 vCPU-hours.", "These runs were for 3 cuts of its faces together."]}}